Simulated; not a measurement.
{"formula": "HfTi2AuC", "space_group": "P4/mmm", "property": "Bader charges", "method": {"name": "r²SCAN, with Bader's analysis of the density", "program": "our DFT code", "known_error": "In our tests on over 100 crystals, our DFT code's and VASP's mean charges of an element differed by 0.01 e in the median, and by about 0.3 e at most, in perchlorates, where our DFT code's match a calculation with all the electrons."}, "notes": ["A Bader charge is not an oxidation state: in a salt it's usually smaller, and in an alloy it also counts how the atoms share the space.", "Our own script averages the atoms' charges, and gives any maximum of the density on a bond between two like atoms of a non-metal or metalloid to those atoms.", "Electrons between the atoms, as in an electride, count as an atom's unless the density has a maximum there.", "The values leave out spin–orbit coupling."], "structure": {"cell": {"a": 4.185, "c": 4.421}, "sites": [["Hf", "1a", 0, 0, 0], ["Ti", "2e", 0, 0.5, 0.5], ["Au", "1c", 0.5, 0.5, 0], ["C", "1b", 0, 0, 0.5]], "relaxed_in": "r²SCAN", "starting_structure": "a calculated one from the Alexandria database"}, "values": {"mean_charges_e": {"Hf": 1.76, "Ti": 1.48, "Au": -2.4, "C": -2.32}, "mean_basin_volumes_Å3": {"Hf": 13.2, "Ti": 10.4, "Au": 30.1, "C": 13.4}}, "ground_state": {"method": "r²SCAN", "program": "our DFT code", "energy_above_hull_meV_per_atom": 33, "magnetic_order": "none"}, "run_times": {"this_property": ["Our DFT code, r²SCAN single point with Bader charges (5 atoms, 1,134 k-points): 14 s on 4 vCPUs (AMD EPYC)."]}}